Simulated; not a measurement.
{"formula": "IrGa2Al6", "space_group": "P-62m", "property": "Mössbauer parameters", "of": {"nucleus": "193Ir"}, "method": {"name": "r²SCAN", "program": "dft", "known_error": "These runs use's own PAW data, which differ from the ground state's."}, "notes": ["Spin–orbit coupling is left out, which can move the gradients at and beside Ir. In our tests it moved some heavy elements' by next to nothing, and Bi's in Bi₂Se₃ by over half."], "values": {"sites": {"Ir": {"isomer_shift_mm_per_s": 1.01, "quadrupole_splitting_mm_per_s": 3.73, "Vzz_1e21_V_per_m2": 24.2, "asymmetry": 0, "Vzz_axis": "along c"}}}, "structure": {"cell": {"a": 6.894, "c": 3.595}, "sites": [["Ir", "1a", 0, 0, 0], ["Ga", "2d", "1/3", "2/3", 0.5], ["Al", "3f", 0.3721, 0, 0], ["Al", "3g", 0.7409, 0, 0.5]], "relaxed_in": "r²SCAN", "starting_structure": "a calculated one from the Alexandria database"}, "ground_state": {"method": "r²SCAN", "program": "dft", "energy_above_hull_meV_per_atom": 63, "magnetic_order": "none"}, "notes_on_the_results": {"notes": ["The parameters are for atoms at rest. Velocities are for the γ ray of 73 keV. The splitting has the sign of eQVzz, for the ground level's tabulated quadrupole moment Q of +751 mb (Stone, IAEA, INDC(NDS)-0833, 2021).", "By Löwdin's projections in the DFT code, Ir's d orbitals hold 8.24 electrons, and dxy + dx²−y² − (dxz + dyz)/2 − dz² is −0.05, with z along the axis of Vzz. These counts move charge from anions to cations, so they compare only between sites with like neighbours, and to about 0.03 electron. A positive imbalance makes Vzz more positive, but uneven p orbitals, which aren't counted, often outweigh it.", "The isomer shift is against Ir metal, from the density at the nucleus by a straight line that is fitted to the measured shifts of 7 sites. So few sites make the known error itself unsure, and five of them are complex ions, which we calculated in salts of our own choice.", "The remaining notes are on the crystal's structure and ground state.", "The crystal's relaxation began in space group Amm2 with 9 atoms in the primitive cell, and ended within 0.03 Å of the higher symmetry of space group P-62m."]}, "run_times": {"this_property": ["r²SCAN single point with electric field gradients (9 atoms, 2,688 k-points): 1.9 min on 4 vCPUs (Intel Xeon).", "r²SCAN single point with electric field gradients on a coarser k-mesh as a check (9 atoms, 1,248 k-points): 27 s on 4 vCPUs (Intel Xeon).", "r²SCAN single point (9 atoms, 600 k-points): 42 s on 4 vCPUs (Intel Xeon).", "Together these used 12 vCPU-minutes."]}}